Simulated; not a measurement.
{"formula": "MgMn5O8", "space_group": "I-4m2", "property": "lattice thermal conductivity", "of": {"temperature_K": 600}, "method": {"name": "the phonons' Boltzmann equation with three-phonon, four-phonon and isotope scattering but none by spins, and wave-like tunnelling between branches, on forces from r²SCAN+U", "program": "The DFT code, phono3py 4.13 and FourPhonon 1.3, with our own scripts for the force constants", "known_error": "In our test of r²SCAN near 300 K on 44 crystals that are bonded in three dimensions, it lay typically 13% above single crystals' measured values and 50% above polycrystals', and one in ten was off by a factor of 2. None of those was a metal or a magnet, or held hydrogen."}, "notes": ["The crystal is taken as perfectly ordered, and any mixing of its elements on one kind of site, as in a solid solution, would usually lower the conductivity, and greatly if their masses differ widely.", "The conductivity is a mean over directions, for the perfect lattice as it is at 0 K, whether or not that survives to this temperature.", "The force constants were fitted to the forces in 100 randomly displaced supercells, with Born charges found by perturbation theory with PBEsol+U, on the crystal as relaxed in that, with a U of 3.9 eV on Mn.", "The strongest bonds set the cubic forces' share, which says little of a loosely held atom.", "The carriers' medians are weighted by the heat that each mode carries, and that of the free path needn't be the product of the other two. These medians follow whichever modes still carry the heat, so more scattering can raise them.", "Branches are counted from the lowest at each wavevector.", "The phonons' mesh has 490 wavevectors, and a listed mode's share of the heat is that of all its equivalent wavevectors together. The modes nearest Γ also stand for the longer waves that the mesh misses, so their shares, and those of the lowest frequencies, depend on the mesh.", "Tunnelling between branches is in the conductivity, and is left out of the shares of the heat and of the medians.", "An element's sites are numbered in the order in which the structure lists them.", "The heat capacity and the diffusivity too are the vibrations' alone.", "Wavevectors q are in the reciprocal axes of the conventional cell.", "The remaining notes are on the crystal's structure and ground state.", "In our tests on oxides, the gap in r²SCAN with a U missed measured ones by 0.5 eV on average, and was about as often too wide as too narrow.", "r²SCAN+U can choose the wrong magnetic order, or give one to a crystal that really has none."], "caution": "The crystal's structure or ground state is in some doubt; see the notes after the results.", "values": {"conductivity_W_per_m_K": 6.7, "conductivity_by_axis_W_per_m_K": {"a": 7.9, "b": 7.9, "c": 4.2}, "isotopically_pure_conductivity_W_per_m_K": 6.7, "conductivity_in_100_nm_grains_W_per_m_K": 4.9, "conductivity_by_axis_within_one_100_nm_grain_W_per_m_K": {"a": 6.0, "b": 6.0, "c": 2.9}, "frequency_below_which_heat_is_carried_in_100_nm_grains_cm-1": {"50%": 91, "90%": 376}, "percent_of_heat_by_the_lowest_three_branches_in_100_nm_grains": 72, "lattice_thermal_diffusivity_mm2_per_s": 1.9, "isochoric_heat_capacity_MJ_per_m3_K": 3.45, "heat_carriers": {"median_free_path_nm": 33, "median_speed_km_per_s": 3.4, "median_lifetime_ps": 7.0, "percent_of_heat_capacity_that_carries_half_the_heat": 0.76}, "frequency_below_which_heat_is_carried_cm-1": {"50%": 77, "90%": 299}, "percent_of_heat_by_frequency_cm-1": {"0 to 50": 21, "50 to 100": 46, "100 to 150": 15, "150 to 200": 3, "200 to 250": 1, "250 to 300": 4, "300 to 350": 2, "350 to 400": 1, "400 to 450": 2, "over 450": 5}, "percent_of_heat_by_branch": {"1": 24, "2": 38, "3": 17, "4": 2, "5": 1, "6": 0, "7 to 42": 16}, "modes_that_carry_the_most_heat": [{"branch": 3, "at": "q = (1/7, 0, 0)", "equivalent_wavevectors": 4, "frequency_cm-1": 64, "speed_km_per_s": 7.3, "lifetime_ps": 12, "percent_of_heat": 4.8}, {"branch": 2, "at": "q = (1/7, 0, 0)", "equivalent_wavevectors": 4, "frequency_cm-1": 30, "speed_km_per_s": 3.6, "lifetime_ps": 43, "percent_of_heat": 4.2}, {"branch": 2, "at": "q = (1/7, 1/7, 1/5)", "equivalent_wavevectors": 8, "frequency_cm-1": 60, "speed_km_per_s": 4.3, "lifetime_ps": 19, "percent_of_heat": 3.7}, {"branch": 1, "at": "q = (1/7, 0, 1/5)", "equivalent_wavevectors": 8, "frequency_cm-1": 33, "speed_km_per_s": 3.2, "lifetime_ps": 31, "percent_of_heat": 3.7}, {"branch": 2, "at": "q = (2/7, 1/7, 1/5)", "equivalent_wavevectors": 16, "frequency_cm-1": 77, "speed_km_per_s": 4.5, "lifetime_ps": 9.5, "percent_of_heat": 3.4}, {"branch": 3, "at": "q = (1/7, 0, 1/5)", "equivalent_wavevectors": 8, "frequency_cm-1": 78, "speed_km_per_s": 6.9, "lifetime_ps": 6.1, "percent_of_heat": 3.4}, {"branch": 1, "at": "q = (1/7, 0, 0)", "equivalent_wavevectors": 4, "frequency_cm-1": 20, "speed_km_per_s": 2.6, "lifetime_ps": 53, "percent_of_heat": 2.7}, {"branch": 2, "at": "q = (1/7, 1/7, 0)", "equivalent_wavevectors": 4, "frequency_cm-1": 54, "speed_km_per_s": 4.4, "lifetime_ps": 22, "percent_of_heat": 2.6}], "heat_capacity_weighted_anharmonic_linewidth_percent_of_frequency": 3.0, "cubic_forces_at_classical_thermal_displacements_percent_of_harmonic": 22, "four_phonon_percent_of_heat_carrying_phonons_scattering": 10, "tunnelling_percent_of_conductivity": 11}, "structure": {"cell": {"a": 5.754, "c": 9.415}, "sites": [["Mg", "2a", 0, 0, 0], ["Mn", "2c", 0, 0.5, 0.25], ["Mn", "8i", 0.2512, 0, 0.3757], ["O", "8i", 0.2221, 0, 0.6172], ["O", "8i", 0.2741, 0, 0.129]], "relaxed_in": "r²SCAN+U (U = 1.7 eV on Mn)", "starting_structure": "a calculated one from the Materials Project"}, "ground_state": {"method": "r²SCAN+U", "program": "dft", "energy_above_hull_meV_per_atom": 2, "magnetic_order": "ferrimagnetic", "kind_of_order_is_decided_in_this_method": false}, "notes_on_the_results": {"notes": ["The forces are those of the ferrimagnetic state that was calculated, at 0 K. Its spins or orbitals then have less symmetry than the crystal, so the fit averages the force constants over their domains, and misses the harmonic forces by 2.7%. Heat that the spins carry is left out, and so is their scattering of phonons. That scattering would lower the lattice's part, above all where the spins are disordered. In our test at 300 K, MnF₂, MnO and MnTe, and NiO and Fe₂O₃ with a U, came out at 0.7 to 1.4 times their measured conductivities, but Cr₂O₃ at 3.4 times.", "The conductivity would be 10% higher without four-phonon scattering, and unchanged in the relaxation-time approximation.", "Our own correction for the longest sound waves, which phono3py's mesh samples poorly, gives 13% of the conductivity.", "The grains' walls are taken to scatter every phonon. The conductivity in grains includes 0.77 W/(m K) of tunnelling, which was calculated again with the walls' scattering added to the modes' widths. The values by axis within one grain include tunnelling.", "Tunnelling isn't calculated again for the mean values without four-phonon scattering and with one isotope of each element, but is held at 0.76 W/(m K).", "By the fitted force constants, the lowest optical mode at Γ is 127 cm⁻¹, with 81% of its kinetic energy on Mn (71% on Mn2 and 10% on Mn1) and 18% on O; and the lowest mode of the waves that double the cell, at q = (1/2, 0, 1/2), is 86 cm⁻¹, moving the atoms mostly perpendicular to c, with 68% of its kinetic energy on Mn (60% on Mn2) and 31% on O (17% on O1 and 14% on O2). A mode can be low because its atoms are heavy, so these shares needn't show which atom is held most loosely.", "A separate calculation of its harmonic spectrum, by frozen waves, found no imaginary mode at its own wavevectors.", "The remaining notes are on the crystal's structure and ground state.", "The magnetic order is undecided, since most of the net moment is that of Mn spins, alone or in chains or layers, on which the other spins' couplings largely cancel, and no order was obtained that differs only in that these alternate.", "In its magnetic order, a distortion strains the crystal by up to 0.4% and shifts atoms by up to 0.01 Å, which is averaged out in the structure that is given."]}, "run_times": {"this_property": ["Drawing of randomly displaced supercells: 2 s on 4 vCPUs (Intel Xeon).", "r²SCAN+U single point, 104 runs (spin-polarised): from 15 s (56 atoms, 9 k-points) to 63 s (70 atoms, 12 k-points) on 16 vCPUs, summing to 52 min.", "PBEsol+U single point, 4 runs (14 atoms, spin-polarised): from 9 s (32 k-points, light settings) to 20 s (60 k-points) on 4 vCPUs (AMD EPYC), summing to 56 s.", "PBEsol+U single point (14 atoms, 245 k-points, spin-polarised): 18 s on 16 vCPUs (AMD EPYC).", "PBEsol+U search for the lowest filling of the orbitals, 2 runs (14 atoms, 16 k-points, spin-polarised, light settings): 6 to 9 s each on 4 vCPUs (AMD EPYC).", "PBEsol+U relaxation (14 atoms, 60 k-points, spin-polarised, 5 steps): 14 s on 16 vCPUs (AMD EPYC).", "PBEsol+U single point with band energies, 2 runs (14 atoms, 245 k-points, spin-polarised): 17 s (bands at 23 k-points) and 24 s (bands at 124 k-points) on 16 vCPUs (AMD EPYC).", "PBEsol+U DFPT permittivity and Born charges with their ground state (14 atoms, 144 k-points, further k-points of its own for the field's response, spin-polarised): 62 s on 16 vCPUs (AMD EPYC).", "phono3py and FourPhonon, phonon Boltzmann transport with three-phonon scattering and randomly sampled four-phonon processes, after a fit of force constants to given forces (14 atoms, 490 three-phonon q-points): 6.2 min on 16 vCPUs (AMD EPYC).", "Together these used 16 vCPU-hours."]}}